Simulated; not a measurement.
{"formula": "Cu2In2Se3S", "space_group": "C2", "property": "barrier to an ion's migration", "of": {"ion": "Cu", "charge": 1, "mechanism": "interstitial", "path": "the easiest"}, "method": {"name": "HSE06 in a supercell, on paths from nudged elastic bands in the learned potential PET-MAD", "program": "The DFT code, with UPET 0.3.1 and ASE 3.30 for the paths", "known_error": "In our tests on 21 barriers of charged defects in insulators, nearly all of them vacancies, HSE06 missed the measured one by 0.16 eV on average and was too low in 17, where r²SCAN missed by 0.13 eV."}, "notes": ["The barrier is the least energy, above the lowest form of one isolated interstitial, at which the hops that were found join into an endless path. The energy to make the interstitial, its binding to other defects, and zero-point motion are left out.", "The supercell has 48 atoms and repeats every 10.7 Å, with the crystal's lattice held. The interstitial is made by adding Cu⁺, against a uniform background charge, so no polaron goes with it. The lattice is r²SCAN's, and HSE06's own could give another barrier. The potential has no notion of charge, so its own energies may be those of another charge.", "The potential's own figures, the hops' lengths and the size corrections come from structures that the learned potential PET-MAD relaxed and DFT didn't. The potential was trained on r²SCAN, and has no notion of charge.", "Each energy has its own size correction, for the strain between the defect and its periodic copies, which the potential finds in a cell of 288 atoms.", "HSE06 samples the supercell's whole zone with a mesh of 4 k-points.", "The limiting hop is that of DFT's path, and needn't be the one that sets the potential's own barrier.", "The search follows a limited number of forms and hops, and can miss a lower path.", "Fixed settings of the search for hops, unless a run says otherwise: BFGS relaxes the defect's forms to 0.015 eV/Å or for 150 steps, whichever comes first. Each hop is first relaxed halfway along, in up to 5 of the roomiest ways past the atoms in between. Only hops that may bear on a barrier, and a few more, get a band, by one of those ways. Another way gets one only if its middle lies below that band's top, so a lower way can be missed. A band starts with 5 to 9 images between its ends, and has springs of 1 eV/Å² and the improved tangent. FIRE moves it to 0.3 eV/Å or for 25 steps, and then, with its top image climbing and looser limits for the others, to 0.04 eV/Å or for 80 steps. A band that passes a resting place is split there. A top image that hasn't settled is then moved on its own, by BFGS. A hop is given up if its ends relax to other places, if over 0.12 eV/Å is left on its top image, or if an atom jumps over 2.2 Å between images. In a larger cell BFGS relaxes each form and saddle to 0.01 eV/Å or for 110 steps, with a saddle kept from moving along its unstable mode, or along its band if none is found. It counts as lost there if its fastest atom's distance to one of its 4 nearest neighbours changes by over 0.3 Å. Any band still running 120 minutes into the search is stopped, and so is any relaxation at 180 minutes.", "Fixed settings of the denser bands in PET-MAD: up to 12 hops that still have no saddle, and may decide the easiest path or the barrier that was asked for, get such bands from two starts, and keep the lower. Those have 7 to 35 images between their ends, whatever number the run has set, and springs of 5 eV/Å². FIRE moves them whole for up to 250 steps, and only then do their top images climb, by BFGS. They are given up 220 minutes into the search, and in this potential the search's other two limits on time are 180 minutes longer than usual.", "Fixed settings of DFT's correction of a hop: it takes up to 10 quasi-Newton steps, which start from the potential's force constants and move no atom over 0.2 Å. They end once the next is predicted to change the energy by under 0.02 eV, or 0.06 after the last that is allowed, and that change is added. A saddle whose first forces reach 0.15 eV/Å (rms) is also tested by a step off it, if any step is left. HSE06 takes its own such steps after the semilocal functional's, from that one's geometry and force constants wherever it has settled the cell.", "The remaining notes are on the crystal's structure and ground state.", "r²SCAN puts Cu's and Ag's filled d levels too high, so such a compound's gap is typically 0.6 to 1.1 eV too narrow, and can close."], "caution": "Some of these results are doubtful; see the notes after them.", "structure": {"cell": {"a": 12.878, "b": 5.727, "c": 5.736, "beta": 116.42}, "sites": [["Cu", "4c", 0.118, 0, 0.8516], ["In", "4c", 0.1237, 0.4808, 0.3776], ["Se", "2a", 0, 0.7674, 0], ["Se", "4c", 0.2502, 0.2362, 0.2175], ["S", "2b", 0, 0.215, 0.5]], "relaxed_in": "r²SCAN", "starting_structure": "a calculated one, made by putting other elements into a structure from the Materials Project or the Crystallography Open Database and relaxing it with the learned potential PET-OMat"}, "values": {"barrier_eV": 0.22, "path_crosses_the_crystal": "along b", "hops_calculated_in_DFT": [{"between": "form B and form D", "length_Å": 1.25, "saddle_above_the_lowest_form_eV": 0.14}, {"between": "form A and form B", "atoms_move_by_Å": [2.73, 2.41], "saddle_above_the_lowest_form_eV": 0.18}, {"between": "form A and form C", "atoms_move_by_Å": [2.07, 1.53], "saddle_above_the_lowest_form_eV": 0.19}, {"between": "form B and form B", "atoms_move_in_step": false, "atoms_move_by_Å": [2.51, 2.41], "saddle_above_the_lowest_form_eV": 0.22}, {"between": "form D and form C", "atoms_move_by_Å": [2.43, 1.13], "saddle_above_the_lowest_form_eV": 0.23}, {"between": "form A and form C", "atoms_move_by_Å": [2.38, 1.13], "saddle_above_the_lowest_form_eV": 0.23}, {"between": "form A and form A", "atoms_move_by_Å": [3.01, 2.73], "saddle_above_the_lowest_form_eV": 0.23}, {"between": "form A and form C", "atoms_move_by_Å": [2.41, 1.53], "saddle_above_the_lowest_form_eV": 0.25}, {"between": "form B and form D", "atoms_move_by_Å": [2.81, 2.41], "saddle_above_the_lowest_form_eV": 0.25}, {"between": "form D and form C", "atoms_move_by_Å": [3.42, 1.53], "saddle_above_the_lowest_form_eV": 0.26}, {"between": "form B and form C", "atoms_move_by_Å": [1.44, 1.13], "saddle_above_the_lowest_form_eV": 0.27}], "energy_above_the_lowest_form_eV": {"form A": 0.0, "form B": 0.08, "form D": 0.1, "form C": 0.19}, "neighbours_of_the_ion_that_moves_farthest": {"at_the_limiting_saddle": "2 Se at 2.43 Å and 2 In at 2.77 to 3.19 Å", "nearest_other_atom_there": "Cu at 2.44 Å", "nearest_Se_there_had_they_not_moved": "2.20 to 2.50 Å"}, "size_correction_in_the_barrier_eV": 0.0, "by_the_learned_potential_alone": {"barrier_eV": 0.19, "energies_along_the_limiting_hop_without_size_correction_eV": [0.09, 0.18, 0.22, 0.27, 0.19, 0.26, 0.19, 0.16, 0.09], "limiting_hop_bows_by_Å": 1.9}}, "ground_state": {"method": "r²SCAN", "program": "dft", "energy_above_hull_meV_per_atom": 2, "magnetic_order": "none"}, "notes_on_the_results": {"notes": ["As the potential relaxes it, without DFT, the interstitial can rest in several forms. Form A is at (0.37, 0.50, 0.61), with 1 S at 2.46 Å, 3 Se at 2.56 Å and 3 Cu at 2.61 to 2.91 Å. Form B, which is 0.09 eV higher, is at (0.68, 0.12, 0.04), with 3 Se at 2.38 to 2.45 Å, 1 In at 2.69 Å and 2 Cu at 2.48 Å. Form C, which is 0.13 eV higher, is a pair of Cu atoms 2.38 Å apart, in place of one on a site of Cu. Form D, which is 0.13 eV higher, is at (0.11, 0.49, 0.86), with 1 S at 2.45 Å, 3 Se at 2.50 to 2.58 Å and 2 Cu at 2.66 to 2.75 Å.", "The path passes a resting place that DFT didn't calculate, and that the potential, on a structure that it alone relaxed, puts within 0.19 eV of the lowest form. If DFT had it lower than that form, the barrier would be higher by the difference.", "In the potential, and before any correction for the cell's size, the limiting hop has a resting place on the way, 0.08 eV below the saddle.", "For comparison, r²SCAN by the DFT code puts the limiting saddle 0.16 eV above the same form of the interstitial, with the same correction for the cell's size, where HSE06 has 0.22. r²SCAN's forces were already small for the interstitial and the saddle, which it left as the potential had relaxed them.", "On the interstitial as the potential had relaxed it, HSE06 found forces of 0.22 eV/Å (rms), and took 1 step, which moved atoms by up to 0.07 Å. On the saddle as the potential had relaxed it, HSE06 found forces of 0.22 eV/Å (rms), and took 1 step, which moved atoms by up to 0.16 Å.", "Of 40 candidate hops, the potential has a finished band for 31. The search dropped 6 of the 40 beforehand, for lying over about 5 eV halfway or for sliding to another resting place. With no correction for the cell's size, it has the limiting hop's top at 0.27 eV. The lowest hops that this calculation left to the potential are one from form C to form C, in which 3 atoms move, but not in step, by 1.78, 1.53 and 1.53 Å, with its top at 0.21 eV; one from form B to form C, in which 3 atoms move, but not in step, by 3.05, 2.41 and 1.13 Å, at 0.27 eV; one from form A to form D, in which 2 atoms move together, by 2.81 and 2.73 Å, at 0.27 eV. Those with no finished band include one from form D to form D, in which 2 atoms move, by 2.92 and 2.81 Å, whose roughly relaxed middle lies at 0.28 eV.", "HSE06's barrier was sought only for the easiest path. In the semilocal functional, the easiest path takes 0.17 eV, and joining hops into one network in all three directions takes 0.18 eV, by a calculation that rests partly on structures which only the potential relaxed.", "In the supercell the potential has 0.25 eV for the saddle that limits its own easiest path, and on the same structures, with no atom moved, a second potential, PET-OMat, has 0.29 eV."]}, "run_times": {"this_property": ["HSE06 single point, 51 runs: from 21 s (8 atoms, 50 k-points) to 3.8 min (49 atoms, 4 k-points, charged cell) on 16 vCPUs (Intel Xeon), summing to 1.8 h.", "r²SCAN single point, 23 runs: from 12 s (8 atoms, 50 k-points) to 90 s (49 atoms, 4 k-points, charged cell) on 4 vCPUs (Intel Xeon), summing to 25 min.", "The learned potential PET-MAD, relaxations and nudged elastic bands for an interstitial's hops, then single points of the smaller cell in PET-OMat (49 atoms, at least 31 paths, minima and saddles relaxed again with 289 atoms): 35 min on 16 vCPUs (Intel Xeon).", "The learned potential PET-MAD, finite-difference Hessian to precondition DFT's steps, 15 runs (49 atoms): 24 to 37 s each on 4 vCPUs, summing to 8.0 min.", "Together these used 41 vCPU-hours."]}}